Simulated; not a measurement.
{"formula": "BaYCoMnO5", "space_group": "Pm", "property": "surface energy and work function", "of": {"face": "(1 0 0)", "terminations": ["CoMnO3, with BaYO2 at 1.95 Å beneath it as cut", "BaYO2, with CoMnO3 at 1.95 Å beneath it as cut"]}, "method": {"name": "r²SCAN on a slab", "program": "dft", "known_error": "In our r²SCAN tests on four faces of Fe and Ni, work functions were 0.25 to 1.0 eV too low, and Fe's mean surface energy matched measurement; other magnets' are untested."}, "notes": ["The slab was started in the crystal's magnetic order, and no other was tried at the face.", "The surface stress is rough: in our test on one face of a metal, it went from 0.8 to 1.9 N/m with the mesh and the thickness.", "The moments are sizes, for each element's outermost atoms, however deep those lie. Each is within a sphere whose radius is about 0.4 of its atom's shortest bond, so a change in that bond at the face changes the value by that alone.", "The cut breaks 13.8 Ba–O (2.72 to 3.09 Å), 6.9 Y–O (2.36 to 2.45 Å), 3.4 Co–O (2.01 Å) and 3.4 Mn–O (1.99 Å) bonds per nm², for the two new faces together.", "The slab's two sides differ, so its energy and stress are their means, and any pair of numbers is in the order of the terminations.", "In r²SCAN+U (U = 2.3 eV on Co and 1.7 eV on Mn) the crystal is a metal. Here it's relaxed and cut without the U, which our slabs keep only for closed shells, or for magnets with a clear gap. The slab's d or f electrons may still have settled in other orbitals than the crystal's, which isn't checked directly.", "The slab's atoms weren't shaken in DFT, so any distortion that orders the orbitals at the face may have been missed. In our tests with a U on six faces whose ions have a choice of orbitals, shaking lowered two surface energies, by 12 and 23%.", "The slab is bare and stoichiometric. A learned potential (PET-OMat) chose its cut and starting positions, from which r²SCAN relaxed it, with its middle held. A reconstruction may have been missed, and no other thickness was tried.", "The remaining notes are on the crystal's structure and ground state.", "Without a U, r²SCAN can turn an insulating oxide or halide with moments into a metal.", "r²SCAN can give a metal moments that are too large, or that the real one lacks, and can choose the wrong order.", "r²SCAN puts the magnetic metals Cr, Fe and Co too low in energy beside many of their compounds, so this crystal's energy above the hull may be too high."], "caution": "The crystal's structure or ground state is in some doubt; see the notes after the results.", "structure": {"cell": {"a": 3.906, "b": 3.865, "c": 7.52, "beta": 90.08}, "sites": [["Ba", "1a", 0, 0, 0], ["Y", "1a", 0.0063, 0, 0.4844], ["Co", "1b", 0.5018, 0.5, 0.2568], ["Mn", "1b", 0.5052, 0.5, 0.7246], ["O", "1a", 0.5053, 0, 0.6794], ["O", "1a", 0.5061, 0, 0.307], ["O", "1b", 0.0055, 0.5, 0.6771], ["O", "1b", 0.0108, 0.5, 0.2987], ["O", "1b", 0.5104, 0.5, 0.9878]], "relaxed_in": "r²SCAN", "starting_structure": "a calculated one from the Materials Project", "slab": {"atoms": 54, "thickness_A": 11.7, "surface_cell": {"a": 3.86, "b": 15.04, "gamma": 90.0}}}, "values": {"mean_surface_energy_J_per_m2": 1.26, "work_function_eV": [4.86, 1.57], "mean_tensile_surface_stress_averaged_over_directions_N_per_m": 2.6, "outer_atoms_move_out_from_slab_middle_A": [{"O": -0.09, "Mn": -0.04, "Co": -0.03}, {"O": {"least": 0.05, "greatest": 0.2}, "Y": -0.15, "Ba": -0.1}], "moment_within_spheres_of_topmost_atoms_μB": [{"Mn": 3.32, "Co": 2.48}, {"Mn": 3.45, "Co": 2.33}], "their_moment_within_spheres_in_the_crystal_μB": [{"Mn": 3.39, "Co": 2.17}, {"Mn": 3.39, "Co": 2.17}]}, "ground_state": {"method": "r²SCAN", "program": "dft", "energy_above_hull_meV_per_atom": 70, "magnetic_order": "ferrimagnetic", "kind_of_order_is_decided_in_this_method": false}, "notes_on_the_results": {"notes": ["Another cut of this face gives 1.23 J/m², as the mean of its two sides.", "The remaining notes are on the crystal's structure and ground state.", "The crystal's structure is within 0.1 Å of space group P4mm.", "The crystal's relaxation began in space group Pm with 18 atoms in the primitive cell, and ended within 0.03 Å of a smaller cell in that group.", "Another structure of this formula, one from the Materials Project in space group P4/nmm, lies 26 meV per atom below the crystal.", "The magnetic order is undecided, since the lowest states are too close to rank with confidence."]}, "run_times": {"this_property": ["The learned potential PET-OMat, first guess at the structure, which DFT may not use (18 atoms): 7 s on 4 vCPUs (Intel Xeon).", "The learned potential PET-OMat, screening and relaxations of candidate slabs, 4 runs: from 38 s (at most 96 atoms, 1 face) to 3.7 min (at most 96 atoms, 12 faces) on 16 vCPUs (AMD EPYC), summing to 7.3 min.", "r²SCAN relaxation in a fixed cell, 5 runs (spin-polarised, cell with vacuum): from 99 s (36 atoms, 50 k-points, 5 steps) to 13 min (54 atoms, 25 k-points, 7 steps) on 16 vCPUs, summing to 26 min.", "r²SCAN single point, 8 runs (spin-polarised): from 74 s (36 atoms, 98 k-points, cell with vacuum) to 8.1 min (54 atoms, 49 k-points, cell with vacuum) on 16 vCPUs, summing to 33 min.", "Together these used 18 vCPU-hours.", "These runs were for 5 cuts of its faces together."]}}